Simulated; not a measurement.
{"formula": "TiTaGeC", "space_group": "P6_3mc", "property": "electric field gradients and quadrupole couplings", "method": {"name": "r²SCAN", "program": "dft", "known_error": "In our tests on 74 crystals, 83 quadrupole couplings of various elements lay typically 10% from the measured ones, and within 25% four times in five, though small ones can be far off."}, "notes": ["The gradients are for atoms at rest. Vzz is the tensor's principal value of largest size. A coupling is the size of eQVzz/h, for the isotope's tabulated quadrupole moment Q (Stone, IAEA, INDC(NDS)-0833, 2021).", "Spin–orbit coupling is left out, which can move the gradients at and beside Ta. In our tests it moved some heavy elements' by next to nothing, and Bi's in Bi₂Se₃ by over half."], "caution": "Some of these results are doubtful; see the notes after them.", "values": {"sites": {"Ti": {"Vzz_1e21_V_per_m2": 1.24, "asymmetry": 0.0, "Vzz_axis": "along c", "isotope": "49Ti", "quadrupole_coupling_size_MHz": 7.42, "highest_NQR_line_MHz": 1.59}, "Ta": {"Vzz_1e21_V_per_m2": 2.82, "asymmetry": 0.0, "isotope": "181Ta", "quadrupole_coupling_size_MHz": 216, "highest_NQR_line_MHz": 46.3}, "Ge": {"Vzz_1e21_V_per_m2": -17.5, "asymmetry": 0.0, "isotope": "73Ge", "quadrupole_coupling_size_MHz": 82.8, "highest_NQR_line_MHz": 13.8}, "C": {"Vzz_1e21_V_per_m2": 0.16, "asymmetry": 0.0}}}, "structure": {"cell": {"a": 3.117, "c": 12.985}, "sites": [["Ti", "2b", "1/3", "2/3", 0], ["Ta", "2b", "1/3", "2/3", 0.317], ["Ge", "2b", "1/3", "2/3", 0.6561], ["C", "2a", 0, 0, 0.4123]], "relaxed_in": "r²SCAN", "starting_structure": "a calculated one from the Open Quantum Materials Database"}, "ground_state": {"method": "r²SCAN", "program": "dft", "energy_above_hull_meV_per_atom": 2, "magnetic_order": "none"}, "notes_on_the_results": {"notes": ["At Ta, Ge and C, a coarser mesh of k-points may change the gradient by up to a quarter, or by 0.04 × 10²¹ V/m² where it is small."]}, "run_times": {"this_property": ["r²SCAN single point with electric field gradients (8 atoms, 4,732 k-points): 15 s on 16 vCPUs (AMD EPYC).", "r²SCAN single point with electric field gradients (8 atoms, 2,000 k-points): 23 s on 4 vCPUs (AMD EPYC).", "Together these used 5.5 vCPU-minutes."]}}